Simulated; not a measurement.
{"material": "amorphous SiO₂/largely crystalline HfO₂ with an oxide layer of 50% P and 50% Zr", "family": "dipole layers between amorphous silica and largely crystalline hafnia", "design": {"dopant": "Zr", "codopant": "P", "share": 50}, "added_cations_1e14_per_cm2": {"P": 3.63, "Zr": 3.63}, "method": "Learned potentials made this structure. NEP89 quenched the two films, and PET-MAD relaxed them, and then, with every mass set to 25 u, melted the middle of the stack at 5000 K, held it at 3200 K for 4.5 ps, cooled it to 1400 K in 9 ps and then to 100 K, and relaxed it. r²SCAN at 500 eV (PAW, Γ point, dipole correction) then relaxed it for up to 12 steps, towards 0.12 eV/Å. Atoms tagged 0 stayed where the potentials put them, and those tagged 2 moved as one body. The undoped stacks' and crystalline oxides' values were calculated beforehand in the DFT code, with the same PAW files. A threshold shift is the vacuum step of a blank, which is the same stack with a layer of HfO₂, less this stack's. In trials with P alone, no chain of bonds joined the silica to the hafnia in 3 of 16 cells. The shift of such a cell is that of two separate faces with the oxide between them, and not of a bonded gate stack.", "check_against_measurements": "This method missed its check: for six elements, differences between mean shifts were 0.32 V off, where 0.25 was allowed and predicting no change gives 0.44. That supports a large change's direction, and not its size. The other quantities are unchecked. No measured shift was compared for P. No measured shift was compared for Zr.", "limits": "There is no silicon channel, gate metal or fixed charge, and the layer was put at the interface by hand. The potentials have no explicit long-range electrostatics. PET-MAD's energies favour large dipoles more than r²SCAN's do, so it probably exaggerates differences between layers. The slab's free faces can set its gap. The melt's height is fixed by an assumed volume for each oxide, which the added thickness mostly repeats.", "note": "This is one small glass. Its step scatters from glass to glass by 0.6 to 1.2 V, depending on the layer, so only the mean of many is a prediction. A state's shares are as the DFT code divides it among the atoms, and another division would give other shares.", "zero_of_the_shifts": "The blank only adds HfO₂ to HfO₂, which should shift nothing, yet its vacuum step lies 0.26 ± 0.05 V from that of the stack with no layer, for an unknown cause. So the zero of these shifts is unsure by about that much, and those from the blank were mostly more negative than the measured ones.", "threshold_shift_of_all_cells_V": {"mean": -0.347, "standard_error": 0.082, "cells": 127, "mean_from_the_stack_with_no_layer": -0.082}, "r2SCAN": {"vacuum_step_hafnia_less_silica_eV": -1.234, "slab_gap_eV": 4.407, "highest_filled_state_shares": {"O": 0.95, "Si": 0.0, "Hf": 0.05, "P": 0.0, "Zr": 0.0}, "lowest_empty_state_shares": {"O": 0.36, "Si": 0.01, "Hf": 0.25, "P": 0.0, "Zr": 0.38}, "threshold_shift_V": -0.661, "largest_force_left_eV_per_angstrom": 0.084, "dopants": {"P": {"effective_coordination_number": 3.96, "oxygen_bond_angstrom": 1.534, "share_of_its_oxygens_on_Si": 0.13, "share_of_its_oxygens_on_Hf": 0.4}, "Zr": {"effective_coordination_number": 5.18, "oxygen_bond_angstrom": 2.059, "share_of_its_oxygens_on_Si": 0.29, "share_of_its_oxygens_on_Hf": 0.43}}, "Si_O_Si_bridges": 43, "oxygens_on_one_Si": 10, "O_O_bonds": 0}, "structure_from_the_learned_potentials": {"cell_angstrom": [10.5, 10.5, 30.0], "elements": "O O O O Si Si O Si Si Si Si O O Si O O O O Si O O O Si O O O Si Si O Si Si Si Si O O O O Si O O O Si O Si O O O O Si O O O O O O Si Si O Si O O O O O Si O O O O Si O O Hf O O O O O O O O O O O O O O Hf O Hf O Hf O O Hf O O O O O Hf Hf O Hf O O O O O Hf O Hf Hf Hf O Hf O Hf O Hf O O O O O O Hf Hf Hf O Hf O O O Hf Hf Hf O O O O Hf Hf O O P O P O O O O O O Zr O P Zr P O O O O Zr O O Zr O O O", "tags": "11100110101111110100100100100100010101110111101110000011010011101010010111211112112221122211221212112121222222211222121212121112221211212112111211111111111111111111111111", "positions_angstrom": [[1.727, 4.07, 11.43], [10.199, 7.994, 12.29], [0.209, 5.673, 13.253], [1.158, 9.436, 7.453], [10.282, 9.322, 8.26], [6.523, 5.639, 12.599], [3.6, 10.039, 13.978], [3.871, 9.848, 6.768], [2.155, 3.181, 12.745], [7.702, 5.45, 6.719], [3.43, 0.396, 9.618], [3.968, 6.541, 10.782], [0.88, 6.374, 10.685], [2.721, 9.25, 15.177], [4.706, 8.335, 12.446], [9.172, 3.563, 13.03], [6.388, 6.367, 6.52], [10.204, 2.161, 10.944], [8.786, 3.986, 9.112], [4.925, 8.612, 6.598], [10.323, 4.418, 9.401], [4.45, 1.598, 9.089], [5.206, 7.167, 7.281], [8.198, 9.538, 11.183], [5.641, 7.363, 8.846], [8.546, 9.056, 5.68], [3.897, 6.976, 12.333], [4.771, 2.083, 7.576], [7.656, 3.997, 5.985], [1.188, 4.899, 10.092], [1.164, 9.407, 5.842], [3.706, 4.853, 8.176], [9.131, 0.048, 6.083], [4.964, 4.841, 9.218], [3.899, 6.18, 7.24], [8.124, 3.623, 10.53], [9.299, 10.493, 7.712], [8.847, 2.736, 11.701], [5.959, 0.008, 12.679], [4.939, 5.986, 13.171], [9.624, 7.906, 7.799], [9.789, 9.243, 11.262], [3.706, 3.362, 13.059], [7.548, 10.499, 12.398], [3.864, 10.387, 11.116], [0.422, 7.996, 5.434], [1.852, 0.868, 9.866], [6.546, 6.089, 11.042], [5.346, 6.227, 9.969], [3.931, 3.467, 7.344], [6.352, 2.299, 7.444], [4.395, 0.877, 6.533], [0.125, 0.099, 5.376], [2.744, 9.601, 5.583], [8.412, 9.958, 13.623], [0.928, 1.137, 11.198], [9.46, 7.758, 6.164], [0.209, 10.384, 11.938], [7.792, 2.586, 6.79], [8.871, 6.288, 5.943], [6.415, 4.077, 12.985], [7.865, 1.514, 12.005], [7.724, 6.265, 13.443], [8.246, 1.367, 5.8], [4.465, 9.91, 12.58], [8.867, 2.793, 8.001], [1.919, 1.655, 12.346], [2.251, 5.004, 8.875], [7.91, 5.144, 8.325], [0.815, 6.722, 12.253], [3.472, 9.816, 8.356], [10.454, 9.131, 9.823], [4.322, 0.77, 20.492], [3.172, 4.44, 18.955], [1.523, 9.611, 24.621], [3.772, 5.18, 15.43], [3.226, 7.635, 15.195], [0.666, 4.088, 19.344], [8.43, 6.155, 21.003], [6.766, 6.112, 24.624], [6.154, 3.226, 20.103], [8.987, 2.584, 20.928], [1.838, 7.86, 22.804], [9.581, 9.615, 24.571], [9.577, 6.12, 24.579], [1.182, 9.291, 14.642], [3.358, 2.647, 20.861], [5.618, 0.863, 24.192], [4.368, 4.37, 22.611], [8.21, 6.116, 23.102], [5.487, 8.468, 18.795], [9.68, 7.755, 20.458], [4.368, 0.863, 22.606], [7.094, 4.365, 22.808], [4.979, 3.986, 14.34], [7.093, 0.864, 22.808], [8.111, 8.058, 18.923], [4.324, 6.123, 24.569], [1.936, 3.055, 16.737], [2.947, 0.906, 18.929], [5.622, 4.364, 24.196], [6.88, 9.752, 19.529], [7.092, 7.864, 22.81], [2.028, 2.717, 18.732], [1.841, 0.863, 22.804], [9.62, 0.864, 22.618], [9.58, 2.614, 24.573], [6.767, 9.614, 24.624], [1.838, 4.366, 22.798], [2.956, 9.612, 23.088], [4.325, 9.615, 24.561], [9.714, 0.706, 20.397], [9.295, 7.64, 17.193], [0.375, 0.862, 24.199], [9.619, 4.366, 22.619], [5.618, 7.864, 24.196], [8.799, 9.366, 16.132], [0.376, 4.363, 24.2], [8.478, 0.465, 18.792], [0.373, 7.861, 24.202], [3.11, 9.67, 20.905], [1.522, 6.109, 24.622], [4.701, 6.812, 17.004], [1.523, 2.616, 24.615], [0.395, 1.365, 18.77], [5.632, 9.559, 21.066], [9.574, 4.521, 20.527], [2.958, 6.114, 23.091], [8.208, 9.614, 23.1], [4.325, 2.615, 24.56], [1.776, 6.019, 19.245], [6.767, 2.614, 24.62], [8.142, 4.381, 18.995], [5.714, 0.777, 19.152], [8.21, 2.614, 23.098], [4.353, 7.966, 20.486], [2.957, 2.616, 23.086], [8.427, 9.637, 21.0], [0.396, 9.482, 20.194], [9.62, 7.861, 22.618], [3.157, 6.097, 20.954], [4.491, 4.531, 20.46], [1.915, 9.654, 18.605], [4.367, 7.862, 22.608], [9.778, 7.023, 15.29], [0.846, 3.0, 15.642], [0.239, 9.396, 17.534], [6.798, 3.705, 18.794], [7.514, 4.005, 15.577], [8.031, 1.491, 15.895], [7.723, 6.497, 16.871], [2.208, 6.25, 17.082], [10.477, 6.913, 18.626], [2.721, 7.876, 19.141], [9.814, 8.814, 14.406], [5.762, 4.66, 18.196], [7.084, 2.639, 16.094], [9.133, 5.07, 14.371], [3.44, 6.464, 16.228], [5.575, 6.263, 20.203], [2.337, 7.093, 12.724], [5.657, 2.45, 15.527], [6.97, 2.597, 17.709], [6.328, 6.7, 18.212], [0.273, 1.58, 15.715], [0.479, 6.17, 20.855], [9.583, 0.527, 17.079], [2.79, 9.738, 16.704], [1.465, 3.306, 14.243], [10.282, 4.059, 15.857]]}, "structure_after_r2SCAN": {"cell_angstrom": [10.5, 10.5, 30.0], "elements": "O O O O Si Si O Si Si Si Si O O Si O O O O Si O O O Si O O O Si Si O Si Si Si Si O O O O Si O O O Si O Si O O O O Si O O O O O O Si Si O Si O O O O O Si O O O O Si O O Hf O O O O O O O O O O O O O O Hf O Hf O Hf O O Hf O O O O O Hf Hf O Hf O O O O O Hf O Hf Hf Hf O Hf O Hf O Hf O O O O O O Hf Hf Hf O Hf O O O Hf Hf Hf O O O O Hf Hf O O P O P O O O O O O Zr O P Zr P O O O O Zr O O Zr O O O", "tags": "11100110101111110100100100100100010101110111101110000011010011101010010111211112112221122211221212112121222222211222121212121112221211212112111211111111111111111111111111", "positions_angstrom": [[1.805, 4.224, 11.387], [10.278, 8.19, 12.203], [0.473, 5.952, 13.225], [1.158, 9.436, 7.453], [10.282, 9.322, 8.26], [6.655, 5.861, 12.586], [3.832, 10.421, 13.89], [3.871, 9.848, 6.768], [2.32, 3.384, 12.679], [7.702, 5.45, 6.719], [3.405, 0.429, 9.586], [4.052, 6.688, 10.803], [0.962, 6.521, 10.62], [2.917, 9.715, 15.094], [4.906, 8.572, 12.439], [9.329, 3.974, 12.947], [6.388, 6.367, 6.52], [10.295, 2.341, 10.985], [8.786, 3.986, 9.112], [4.925, 8.612, 6.598], [10.293, 4.522, 9.433], [4.45, 1.598, 9.089], [5.206, 7.167, 7.281], [8.303, 9.893, 11.024], [5.641, 7.363, 8.846], [8.546, 9.056, 5.68], [4.028, 7.255, 12.306], [4.771, 2.083, 7.576], [7.656, 3.997, 5.985], [1.186, 5.011, 10.077], [1.164, 9.407, 5.842], [3.706, 4.853, 8.176], [9.131, 0.048, 6.083], [4.932, 4.86, 9.259], [3.899, 6.18, 7.24], [8.126, 3.603, 10.526], [9.299, 10.493, 7.712], [8.971, 2.954, 11.776], [6.025, 0.357, 12.357], [5.061, 6.238, 13.144], [9.624, 7.906, 7.799], [9.843, 9.44, 11.204], [3.891, 3.542, 12.93], [7.624, 10.706, 12.328], [3.815, 10.425, 11.069], [0.422, 7.996, 5.434], [1.862, 0.981, 9.874], [6.618, 6.129, 10.992], [5.373, 6.245, 9.975], [3.931, 3.467, 7.344], [6.352, 2.299, 7.444], [4.395, 0.877, 6.533], [0.125, 0.099, 5.376], [2.744, 9.601, 5.583], [8.266, 9.849, 13.505], [1.004, 1.311, 11.234], [9.46, 7.758, 6.164], [0.252, 10.553, 11.968], [7.792, 2.586, 6.79], [8.871, 6.288, 5.943], [6.542, 4.335, 13.088], [8.151, 1.713, 12.359], [7.872, 6.565, 13.326], [8.246, 1.367, 5.8], [4.59, 10.145, 12.476], [8.867, 2.793, 8.001], [1.995, 1.845, 12.379], [2.251, 5.004, 8.875], [7.91, 5.144, 8.325], [0.963, 6.987, 12.161], [3.472, 9.816, 8.356], [10.555, 9.234, 9.81], [4.667, 1.416, 20.331], [3.503, 5.082, 18.8], [1.841, 10.279, 24.464], [3.891, 5.633, 15.366], [3.4, 8.093, 15.068], [1.014, 4.687, 19.278], [8.735, 6.824, 20.855], [7.083, 6.781, 24.467], [6.495, 3.905, 20.0], [9.306, 3.248, 20.766], [2.155, 8.529, 22.648], [9.899, 10.284, 24.415], [9.895, 6.788, 24.422], [1.392, 9.787, 14.56], [3.652, 3.294, 20.683], [5.936, 1.532, 24.036], [4.686, 5.039, 22.454], [8.528, 6.785, 22.945], [5.765, 9.107, 18.611], [9.983, 8.404, 20.311], [4.686, 1.532, 22.449], [7.411, 5.034, 22.652], [5.001, 4.315, 14.299], [7.41, 1.533, 22.651], [8.414, 8.693, 18.732], [4.642, 6.791, 24.412], [2.261, 3.583, 16.648], [3.335, 1.53, 18.749], [5.94, 5.033, 24.039], [7.191, 10.373, 19.364], [7.41, 8.533, 22.654], [2.388, 3.327, 18.667], [2.159, 1.532, 22.647], [9.938, 1.533, 22.461], [9.897, 3.283, 24.416], [7.084, 10.283, 24.467], [2.156, 5.035, 22.642], [3.274, 10.281, 22.931], [4.642, 10.284, 24.404], [10.027, 1.352, 20.265], [9.595, 8.17, 17.057], [0.693, 1.531, 24.042], [9.937, 5.035, 22.462], [5.935, 8.532, 24.04], [9.164, 9.897, 15.971], [0.694, 5.032, 24.043], [8.81, 1.081, 18.666], [0.691, 8.53, 24.046], [3.417, 10.33, 20.724], [1.84, 6.778, 24.466], [4.886, 7.319, 16.88], [1.84, 3.285, 24.458], [0.773, 1.932, 18.684], [5.935, 10.191, 20.894], [9.892, 5.19, 20.375], [3.276, 6.783, 22.934], [8.526, 10.283, 22.943], [4.643, 3.284, 24.403], [2.069, 6.631, 19.128], [7.084, 3.283, 24.463], [8.456, 5.074, 18.856], [6.079, 1.435, 19.02], [8.528, 3.283, 22.942], [4.65, 8.607, 20.318], [3.275, 3.284, 22.929], [8.72, 10.284, 20.847], [0.702, 10.116, 20.116], [9.938, 8.53, 22.461], [3.486, 6.741, 20.807], [4.807, 5.187, 20.306], [2.215, 10.3, 18.525], [4.685, 8.531, 22.451], [10.026, 7.514, 15.129], [1.14, 3.524, 15.594], [0.509, 9.923, 17.512], [7.136, 4.351, 18.678], [7.91, 4.449, 15.533], [8.228, 1.919, 15.831], [7.983, 7.087, 16.704], [2.385, 6.809, 16.989], [10.7, 7.4, 18.521], [2.994, 8.496, 19.013], [10.023, 9.266, 14.23], [6.089, 5.252, 18.027], [7.375, 3.136, 16.058], [9.338, 5.508, 14.302], [3.62, 6.952, 16.124], [5.879, 6.912, 20.012], [2.457, 7.486, 12.602], [5.906, 3.011, 15.597], [7.369, 3.19, 17.668], [6.579, 7.327, 18.016], [0.537, 2.119, 15.669], [0.805, 6.845, 20.752], [9.885, 1.031, 16.969], [3.037, 10.247, 16.599], [1.735, 3.716, 14.174], [10.613, 4.612, 15.792]]}, "run_times": ["melt and quench of 2 cells with the learned potential PET-MAD, 64 runs (170 atoms): 2,089 to 5,265 s each on 4 vCPUs (AMD EPYC, Intel Xeon).", "r²SCAN relaxation, 128 runs (170 atoms): 126 to 1,198 s each on 16 vCPUs (AMD EPYC, Intel Xeon).", "HSE06 single point, 4 runs (170 atoms): 763 to 935 s each on 16 vCPUs (Intel Xeon)."]}